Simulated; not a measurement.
{"material": "amorphous SiO₂/largely crystalline HfO₂ with an oxide layer of 75% W and 25% Y", "family": "dipole layers between amorphous silica and largely crystalline hafnia", "design": {"dopant": "Y", "codopant": "W", "share": 75}, "added_cations_1e14_per_cm2": {"W": 5.44, "Y": 1.81}, "method": "Learned potentials made this structure. NEP89 quenched the two films, and PET-MAD relaxed them, and then, with every mass set to 25 u, melted the middle of the stack at 5000 K, held it at 3200 K for 4.5 ps, cooled it to 1400 K in 9 ps and then to 100 K, and relaxed it. r²SCAN at 500 eV (PAW, Γ point, dipole correction) then relaxed it for up to 12 steps, towards 0.12 eV/Å. Atoms tagged 0 stayed where the potentials put them, and those tagged 2 moved as one body. The undoped stacks' and crystalline oxides' values were calculated beforehand in the DFT code, with the same PAW files. A threshold shift is the vacuum step of a blank, which is the same stack with a layer of HfO₂, less this stack's.", "check_against_measurements": "This method missed its check: for six elements, differences between mean shifts were 0.32 V off, where 0.25 was allowed and predicting no change gives 0.44. That supports a large change's direction, and not its size. The other quantities are unchecked. No measured shift was compared for W. Measured with Y alone, in other stacks: −0.14 V for 0.1 nm of its oxide, and −0.22 V for 0.7 nm (Zheng et al., IEEE Transactions on Electron Devices, 2022).", "limits": "There is no silicon channel, gate metal or fixed charge, and the layer was put at the interface by hand. The potentials have no explicit long-range electrostatics. PET-MAD's energies favour large dipoles more than r²SCAN's do, so it probably exaggerates differences between layers. The slab's free faces can set its gap. The melt's height is fixed by an assumed volume for each oxide, which the added thickness mostly repeats.", "note": "This is one small glass. Its step scatters from glass to glass by 0.6 to 1.2 V, depending on the layer, so only the mean of many is a prediction. A state's shares are as the DFT code divides it among the atoms, and another division would give other shares.", "zero_of_the_shifts": "The blank only adds HfO₂ to HfO₂, which should shift nothing, yet its vacuum step lies 0.26 ± 0.05 V from that of the stack with no layer, for an unknown cause. So the zero of these shifts is unsure by about that much, and those from the blank were mostly more negative than the measured ones. This layer's mean shift is negative from the blank and positive from the stack with no layer, so the calculation doesn't show which way it moves a threshold.", "threshold_shift_of_all_cells_V": {"mean": -0.235, "standard_error": 0.076, "cells": 127, "mean_from_the_stack_with_no_layer": 0.027}, "r2SCAN": {"vacuum_step_hafnia_less_silica_eV": -1.465, "slab_gap_eV": 3.022, "highest_filled_state_shares": {"O": 0.96, "Si": 0.0, "Hf": 0.03, "Y": 0.0, "W": 0.01}, "lowest_empty_state_shares": {"O": 0.36, "Si": 0.0, "Hf": 0.04, "Y": 0.01, "W": 0.59}, "threshold_shift_V": -0.195, "largest_force_left_eV_per_angstrom": 0.066, "dopants": {"W": {"effective_coordination_number": 4.34, "oxygen_bond_angstrom": 1.826, "share_of_its_oxygens_on_Si": 0.15, "share_of_its_oxygens_on_Hf": 0.56}, "Y": {"effective_coordination_number": 5.85, "oxygen_bond_angstrom": 2.298, "share_of_its_oxygens_on_Si": 0.08, "share_of_its_oxygens_on_Hf": 0.62}}, "Si_O_Si_bridges": 45, "oxygens_on_one_Si": 6, "O_O_bonds": 0}, "structure_from_the_learned_potentials": {"cell_angstrom": [10.5, 10.5, 30.0], "elements": "O O O O O O Si O O O O Si O Si O O O O O O Si Si O O O Si O O Si Si O O Si O O O Si Si O O O Si O Si O Si O O O O O Si Si Si O O Si Si O Si O Si O Si O O O Si O O O Si O Hf Hf O O Hf O Hf Hf O O Hf O O Hf O O O O O Hf Hf Hf O O O O O O Hf O Hf O O O Hf O Hf O Hf Hf Hf O O Hf O O O O O O Hf O O O O O O O O Hf O O O Hf Hf O O Hf Hf O O Y W O W W O O O O O W W O O O O O O O W O O O O O O O Y O", "tags": "01110010100100101010101110010100001011001011010001100111001001001101110112221122112222222111111122212222122211122111112121111222112112212122211111111111111111111111111111111", "positions_angstrom": [[5.513, 0.102, 5.352], [9.5, 0.652, 9.544], [0.062, 7.304, 11.467], [6.028, 6.863, 10.235], [1.048, 9.253, 6.116], [4.401, 6.578, 8.24], [4.342, 3.155, 9.45], [0.268, 1.223, 5.311], [6.398, 2.555, 12.576], [9.171, 1.807, 7.297], [7.974, 6.078, 5.183], [5.324, 3.818, 12.413], [6.774, 4.021, 6.161], [9.333, 6.546, 7.925], [6.111, 5.249, 12.453], [2.059, 8.61, 8.43], [6.36, 10.45, 13.372], [5.366, 3.629, 8.243], [9.244, 6.586, 9.496], [2.837, 3.448, 8.803], [5.139, 7.681, 9.177], [8.251, 4.642, 5.962], [4.72, 3.879, 10.858], [8.068, 6.729, 11.82], [4.294, 3.758, 13.618], [6.03, 10.327, 8.366], [4.247, 4.987, 6.198], [6.761, 0.173, 9.78], [10.263, 1.562, 8.45], [2.641, 8.758, 9.923], [8.074, 7.434, 7.37], [4.642, 2.486, 5.944], [9.298, 1.867, 5.677], [9.106, 3.44, 5.24], [8.633, 8.971, 10.595], [2.879, 0.58, 5.851], [7.277, 1.268, 13.021], [1.343, 6.334, 11.329], [4.71, 0.629, 7.826], [7.489, 8.835, 5.256], [3.615, 0.699, 12.395], [4.408, 0.924, 6.236], [2.403, 7.368, 10.714], [2.959, 1.082, 10.943], [7.22, 0.104, 7.313], [6.466, 6.661, 11.792], [5.75, 8.758, 8.129], [9.016, 5.047, 7.351], [2.831, 7.26, 6.295], [1.914, 2.335, 11.01], [2.191, 10.208, 10.5], [1.318, 0.357, 6.232], [1.547, 7.996, 7.022], [1.565, 3.47, 9.861], [1.711, 5.898, 12.832], [1.277, 4.958, 10.453], [7.268, 7.373, 5.937], [4.265, 6.544, 6.619], [7.458, 8.309, 14.753], [5.257, 3.793, 6.63], [1.049, 0.831, 7.769], [6.239, 8.88, 13.894], [5.643, 7.14, 5.976], [7.098, 10.354, 5.701], [4.181, 1.596, 10.007], [4.247, 8.767, 9.996], [0.276, 7.023, 7.305], [8.281, 0.042, 10.403], [5.888, 7.913, 12.64], [0.239, 2.963, 9.103], [8.124, 0.929, 5.039], [9.103, 7.452, 10.848], [4.144, 1.821, 19.074], [0.386, 1.915, 24.53], [0.386, 7.17, 24.528], [5.639, 3.068, 24.952], [2.139, 9.752, 17.574], [5.675, 3.257, 19.589], [9.14, 8.32, 24.953], [9.137, 9.755, 23.424], [1.866, 8.635, 19.469], [9.092, 10.106, 21.21], [2.131, 8.317, 24.954], [7.386, 7.171, 24.533], [7.386, 0.666, 22.944], [3.885, 0.666, 22.942], [2.136, 4.504, 23.432], [5.636, 8.319, 24.961], [9.136, 5.877, 24.902], [7.414, 4.544, 19.353], [5.929, 8.001, 17.684], [1.751, 6.538, 15.569], [3.848, 5.899, 20.828], [0.867, 5.894, 17.481], [7.336, 0.727, 20.819], [5.688, 4.69, 21.278], [7.39, 3.392, 23.137], [3.886, 5.917, 22.946], [0.389, 5.908, 22.949], [0.057, 0.645, 16.132], [0.388, 3.383, 23.139], [3.886, 7.168, 24.533], [5.633, 0.628, 24.898], [2.135, 9.753, 23.423], [4.364, 6.04, 15.92], [0.386, 8.632, 23.13], [2.139, 5.875, 24.903], [5.638, 4.508, 23.427], [2.175, 1.925, 20.739], [3.938, 0.664, 20.78], [7.564, 7.415, 19.653], [5.636, 9.756, 23.429], [9.14, 4.506, 23.431], [7.313, 5.899, 20.862], [0.458, 2.106, 18.833], [9.153, 5.114, 21.312], [0.355, 0.914, 20.823], [5.654, 9.956, 21.319], [2.134, 3.065, 24.96], [0.066, 4.876, 19.118], [3.886, 3.391, 23.142], [2.128, 7.114, 18.272], [5.334, 4.249, 17.58], [2.456, 3.043, 18.975], [9.27, 2.192, 20.848], [9.135, 0.625, 24.897], [3.887, 8.639, 23.144], [0.386, 0.658, 22.945], [8.878, 2.761, 17.188], [2.206, 4.418, 17.429], [7.385, 5.918, 22.949], [2.093, 9.916, 14.395], [8.692, 6.888, 15.57], [9.136, 3.067, 24.957], [5.634, 5.877, 24.901], [2.063, 4.756, 21.317], [7.386, 1.922, 24.526], [0.513, 5.994, 20.853], [7.385, 8.639, 23.142], [2.135, 0.623, 24.895], [3.885, 1.918, 24.528], [9.041, 3.301, 19.178], [2.084, 9.973, 21.201], [2.348, 7.23, 20.897], [3.468, 3.6, 15.597], [5.712, 8.395, 19.513], [2.377, 1.944, 17.148], [5.503, 6.022, 17.212], [1.101, 0.702, 17.498], [1.48, 3.889, 14.613], [0.294, 10.193, 19.099], [9.78, 6.486, 13.917], [5.535, 7.333, 21.088], [5.605, 1.95, 21.14], [0.82, 5.554, 14.462], [8.049, 1.435, 16.255], [8.259, 0.829, 11.814], [10.06, 5.213, 15.96], [9.707, 7.544, 17.11], [3.848, 4.254, 19.672], [3.889, 1.382, 15.129], [6.944, 9.809, 19.295], [7.336, 2.015, 19.228], [3.66, 10.491, 14.11], [8.264, 10.371, 17.05], [0.024, 7.704, 19.918], [4.048, 9.259, 19.51], [7.148, 5.932, 16.418], [6.383, 1.781, 16.411], [4.766, 9.071, 14.636], [4.823, 6.492, 19.008], [8.953, 8.845, 18.742], [8.194, 1.52, 14.368]]}, "structure_after_r2SCAN": {"cell_angstrom": [10.5, 10.5, 30.0], "elements": "O O O O O O Si O O O O Si O Si O O O O O O Si Si O O O Si O O Si Si O O Si O O O Si Si O O O Si O Si O Si O O O O O Si Si Si O O Si Si O Si O Si O Si O O O Si O O O Si O Hf Hf O O Hf O Hf Hf O O Hf O O Hf O O O O O Hf Hf Hf O O O O O O Hf O Hf O O O Hf O Hf O Hf Hf Hf O O Hf O O O O O O Hf O O O O O O O O Hf O O O Hf Hf O O Hf Hf O O Y W O W W O O O O O W W O O O O O O O W O O O O O O O Y O", "tags": "01110010100100101010101110010100001011001011010001100111001001001101110112221122112222222111111122212222122211122111112121111222112112212122211111111111111111111111111111111", "positions_angstrom": [[5.513, 0.102, 5.352], [9.495, 0.676, 9.558], [0.026, 7.348, 11.437], [5.997, 6.874, 10.23], [1.048, 9.253, 6.116], [4.401, 6.578, 8.24], [4.336, 3.181, 9.454], [0.268, 1.223, 5.311], [6.31, 2.639, 12.536], [9.171, 1.807, 7.297], [7.974, 6.078, 5.183], [5.238, 3.902, 12.407], [6.774, 4.021, 6.161], [9.333, 6.546, 7.925], [6.025, 5.333, 12.484], [2.059, 8.61, 8.43], [6.284, 10.55, 13.343], [5.366, 3.629, 8.243], [9.206, 6.614, 9.494], [2.837, 3.448, 8.803], [5.118, 7.694, 9.171], [8.251, 4.642, 5.962], [4.667, 3.956, 10.845], [8.014, 6.77, 11.807], [4.193, 3.83, 13.6], [6.03, 10.327, 8.366], [4.247, 4.987, 6.198], [6.748, 0.196, 9.776], [10.263, 1.562, 8.45], [2.626, 8.784, 9.925], [8.074, 7.434, 7.37], [4.642, 2.486, 5.944], [9.298, 1.867, 5.677], [9.106, 3.44, 5.24], [8.602, 9.018, 10.62], [2.879, 0.58, 5.851], [7.194, 1.364, 12.984], [1.298, 6.366, 11.303], [4.71, 0.629, 7.826], [7.489, 8.835, 5.256], [3.524, 0.751, 12.419], [4.408, 0.924, 6.236], [2.38, 7.413, 10.75], [2.93, 1.124, 10.939], [7.22, 0.104, 7.313], [6.411, 6.722, 11.792], [5.75, 8.758, 8.129], [9.016, 5.047, 7.351], [2.831, 7.26, 6.295], [1.889, 2.378, 11.001], [2.183, 10.247, 10.475], [1.318, 0.357, 6.232], [1.547, 7.996, 7.022], [1.553, 3.502, 9.838], [1.586, 5.89, 12.811], [1.259, 5.004, 10.397], [7.268, 7.373, 5.937], [4.265, 6.544, 6.619], [7.346, 8.409, 14.717], [5.257, 3.793, 6.63], [1.049, 0.831, 7.769], [6.141, 8.986, 13.843], [5.643, 7.14, 5.976], [7.098, 10.354, 5.701], [4.182, 1.63, 10.037], [4.231, 8.784, 9.988], [0.276, 7.023, 7.305], [8.26, 0.088, 10.413], [5.832, 8.007, 12.59], [0.235, 2.976, 9.079], [8.124, 0.929, 5.039], [9.058, 7.489, 10.84], [3.913, 1.992, 19.014], [0.151, 2.101, 24.461], [0.152, 7.356, 24.459], [5.404, 3.254, 24.882], [1.922, 9.951, 17.514], [5.452, 3.431, 19.531], [8.905, 8.505, 24.884], [8.902, 9.941, 23.355], [1.642, 8.813, 19.39], [8.863, 10.279, 21.133], [1.896, 8.503, 24.885], [7.151, 7.357, 24.464], [7.151, 0.852, 22.874], [3.651, 0.851, 22.872], [1.902, 4.69, 23.362], [5.402, 8.505, 24.891], [8.902, 6.063, 24.832], [7.181, 4.729, 19.27], [5.695, 8.158, 17.591], [1.574, 6.638, 15.486], [3.626, 6.077, 20.762], [0.692, 6.054, 17.417], [7.106, 0.893, 20.757], [5.469, 4.871, 21.215], [7.155, 3.578, 23.067], [3.651, 6.103, 22.877], [0.154, 6.094, 22.879], [-0.154, 0.855, 16.049], [0.153, 3.568, 23.07], [3.651, 7.354, 24.463], [5.398, 0.814, 24.829], [1.9, 9.938, 23.354], [4.192, 6.207, 15.839], [0.151, 8.818, 23.061], [1.904, 6.061, 24.833], [5.403, 4.694, 23.358], [1.948, 2.098, 20.692], [3.713, 0.839, 20.717], [7.354, 7.588, 19.577], [5.401, 9.942, 23.36], [8.905, 4.692, 23.361], [7.08, 6.079, 20.783], [0.245, 2.274, 18.776], [8.919, 5.277, 21.225], [0.129, 1.083, 20.754], [5.418, 10.146, 21.264], [1.899, 3.25, 24.89], [-0.132, 5.051, 19.055], [3.652, 3.576, 23.073], [1.932, 7.309, 18.188], [5.082, 4.382, 17.499], [2.234, 3.224, 18.938], [9.065, 2.378, 20.797], [8.9, 0.811, 24.828], [3.652, 8.825, 23.074], [0.151, 0.844, 22.876], [8.681, 2.949, 17.157], [2.038, 4.596, 17.399], [7.15, 6.104, 22.88], [1.969, 10.027, 14.445], [8.533, 6.956, 15.516], [8.902, 3.253, 24.887], [5.4, 6.063, 24.832], [1.826, 4.935, 21.241], [7.152, 2.108, 24.457], [0.287, 6.175, 20.79], [7.151, 8.825, 23.073], [1.9, 0.809, 24.826], [3.65, 2.104, 24.458], [8.825, 3.497, 19.143], [1.856, 10.142, 21.126], [2.133, 7.402, 20.808], [3.334, 3.69, 15.576], [5.489, 8.558, 19.41], [2.158, 2.131, 17.087], [5.301, 6.161, 17.149], [0.878, 0.896, 17.425], [1.315, 3.94, 14.636], [0.07, 10.372, 19.018], [9.616, 6.503, 13.859], [5.31, 7.526, 21.008], [5.372, 2.132, 21.074], [0.65, 5.595, 14.425], [7.874, 1.612, 16.223], [8.205, 0.913, 11.805], [9.888, 5.3, 15.946], [9.516, 7.686, 17.033], [3.631, 4.416, 19.64], [3.779, 1.478, 15.153], [6.711, 9.973, 19.237], [7.128, 2.196, 19.188], [3.539, 10.583, 14.14], [8.088, 10.547, 17.014], [-0.19, 7.881, 19.842], [3.846, 9.43, 19.428], [6.959, 6.06, 16.385], [6.209, 1.956, 16.367], [4.67, 9.162, 14.592], [4.644, 6.628, 18.95], [8.741, 9.005, 18.66], [8.069, 1.677, 14.343]]}, "run_times": ["melt and quench of 2 cells with the learned potential PET-MAD, 64 runs (173 atoms): 2,105 to 6,368 s each on 4 vCPUs (AMD EPYC, Intel Xeon).", "r²SCAN relaxation, 128 runs (173 atoms): 142 to 796 s each on 16 vCPUs (AMD EPYC, Intel Xeon).", "HSE06 single point, 4 runs (173 atoms): 520 to 941 s each on 16 vCPUs (AMD EPYC, Intel Xeon)."]}